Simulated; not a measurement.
{"material": "amorphous Si₃₇Hf₃₆Zr₂₇ oxide", "family": "amorphous high-κ oxides", "design": {"base": "Hf", "second": "Zr", "second_percent": 27, "third": "Si", "third_percent": 37, "fourth": null, "fourth_percent": 0, "nitrogen": 0}, "nominal_atomic_percent": {"Hf": 12.0, "O": 66.67, "Si": 12.33, "Zr": 9.0}, "method": "One cell of this glass, which learned potentials quenched from the melt and DFT then relaxed. One cell's values scatter about the glass's. Springs kept the hot anions from pairing. So fast a quench leaves more disorder than a real glass has, and the composition may really crystallise or unmix. VASP then calculated the cells in r²SCAN+rVV10 at one k-point, without spin. A cell counts as relaxed if no force is over 0.15 eV/Å. A learned potential proposes how the ions follow a strain or a field, and directions in which it slides are pinned. That can leave one cell's modulus a fifth too high. The moduli are Voigt's averages, an upper bound. Neighbours are counted within 1.32 times the cation's usual distance to its three nearest anions, and their means are over the cations. The mean bond length averages each kind of bond's median. The formation energy is from the elements' crystals and molecules, whose runs had their own cutoff and k-meshes, with no correction. The electrons' responses are plain r²SCAN's. The spectrum is of independent electrons on a finer mesh, with the empty bands raised by HSE06's shift. Tauc's line is fitted where α is 30,000 to 200,000 per cm, and no gap is given where it ends well below the cells' lowest transitions. The index is at 633 nm, from ε∞ in a finite field, with that spectrum's dispersion.", "check_against_measurements": {"summary": "Against measurements on dense films and bulk glasses of oxides and oxynitrides, this method's mean error, and its root-mean-square error in a change, were: density 1% low and 5% (45 cases); Young's modulus 18% low and 21% (29 cases); index 1% high and 3% (34 cases); dielectric constant κ 3% low and 37% (76 cases); Tauc gap 13% low and 23% (31 cases, and 1 with no value). Over amorphous materials of all sorts, they were 1% high and 2% for 50 bond lengths, and 1% high and 13% for 53 coordination numbers. No formation energy or thermal conductivity was compared.", "properties": {"density": {"bar": "met", "least_change_taken_as_resolved": "12%"}, "Young's modulus": {"bar": "missed, with an error in a change of 21% (23% among films), against a bar of 11% and 64% for predicting no change", "least_change_taken_as_resolved": "26%"}, "refractive index": {"bar": "missed, with an error in a change of 4.1% among films, against a bar of 3.5% and 19% for predicting no change", "least_change_taken_as_resolved": "7%"}, "dielectric constant κ": {"bar": "missed, with an error in a change of 37% (45% among films), against a bar of 15% and 90% for predicting no change", "least_change_taken_as_resolved": "57%"}, "Tauc gap": {"bar": "missed, with an error in a change of 23%, against a bar of 9% and 39% for predicting no change", "least_change_taken_as_resolved": "26%"}, "mean bond length": {"bar": "missed, with an error in a change of 2.7% among films, against a bar of 2% and 22% for predicting no change", "least_change_taken_as_resolved": "4%"}, "mean coordination number": {"bar": "missed, with an error in a change of 13% (15% among films), against a bar of 10% and 69% for predicting no change", "least_change_taken_as_resolved": "17%"}}}, "atoms_in_the_cell": {"Hf": 12, "O": 66, "Si": 12, "Zr": 9}, "density_g_per_cm3": 5.919, "youngs_modulus_gpa": 123.106, "mean_coordination": 5.455, "mean_bond_length_angstrom": 1.987, "formation_energy_ev_per_atom": -3.415, "static_dielectric_constant": 14.084, "refractive_index": 1.931, "tauc_gap_ev": 5.509, "bulk_modulus_gpa": 93.91, "shear_modulus_gpa": 48.031, "electronic_dielectric_constant": 3.633, "hse06_gap_between_levels_at_gamma_ev": 5.129, "failures": [], "structure_from_the_learned_potential": {"cubic_cell_side_angstrom": 10.724, "positions_angstrom": {"Hf": [[5.069, 6.813, 4.612], [7.993, 8.417, 5.882], [4.399, 9.076, 7.004], [6.236, 1.196, 4.785], [8.317, 4.963, 9.117], [9.385, 2.778, 2.483], [3.646, 9.455, 3.316], [3.904, 5.935, 1.639], [1.896, 3.052, 1.478], [5.174, 4.165, 9.285], [9.51, 10.206, 8.619], [2.743, 5.072, 7.174]], "O": [[2.636, 4.533, 2.608], [2.337, 9.932, 6.482], [9.937, 10.352, 2.994], [5.022, 0.204, 7.113], [2.086, 3.888, 5.454], [0.069, 4.093, 1.775], [1.311, 6.931, 4.245], [3.427, 2.094, 2.714], [1.749, 10.063, 3.475], [4.931, 10.517, 4.237], [3.2, 1.733, 0.31], [0.642, 1.663, 2.384], [2.91, 1.249, 8.016], [4.06, 10.406, 1.587], [0.744, 0.105, 8.462], [9.875, 2.781, 4.426], [4.589, 2.216, 5.814], [7.674, 9.923, 4.555], [8.931, 6.01, 0.226], [5.698, 1.85, 1.163], [1.241, 3.717, 7.974], [7.052, 7.932, 0.099], [6.399, 5.963, 9.316], [3.967, 3.5, 7.751], [7.942, 6.472, 6.321], [4.522, 7.265, 0.082], [5.913, 8.19, 5.896], [0.766, 6.134, 6.879], [5.431, 2.051, 8.885], [0.796, 6.799, 9.477], [8.607, 1.881, 0.894], [0.067, 8.482, 7.532], [4.393, 7.588, 2.854], [9.17, 9.421, 10.39], [6.711, 10.476, 10.519], [0.857, 2.071, 10.231], [4.953, 5.063, 3.331], [6.143, 5.88, 1.434], [7.817, 9.333, 2.008], [9.676, 5.52, 4.526], [3.665, 5.617, 8.924], [3.543, 8.227, 5.129], [6.999, 3.733, 10.446], [6.886, 4.022, 7.86], [8.077, 4.404, 2.382], [1.059, 10.263, 0.944], [7.387, 1.838, 6.289], [4.146, 5.418, 5.694], [2.837, 7.423, 7.405], [1.732, 4.37, 10.556], [9.887, 8.089, 4.911], [5.722, 2.754, 3.639], [10.095, 4.231, 9.774], [2.909, 9.387, 9.394], [5.293, 8.268, 8.623], [10.072, 6.892, 2.365], [8.668, 1.201, 8.839], [9.226, 3.751, 7.149], [7.812, 1.226, 3.247], [7.42, 4.197, 5.232], [7.259, 6.62, 3.936], [2.145, 6.769, 0.874], [9.193, 6.562, 8.408], [8.164, 9.434, 7.465], [4.486, 4.26, 0.538], [0.792, 1.382, 6.219]], "Si": [[0.791, 3.501, 9.502], [4.458, 1.803, 7.497], [4.239, 1.276, 1.507], [10.682, 6.945, 8.075], [8.342, 10.415, 3.168], [7.715, 9.409, 0.361], [0.684, 0.017, 2.455], [7.718, 3.359, 6.623], [5.839, 7.382, 9.839], [1.704, 0.518, 7.187], [8.105, 5.626, 4.988], [10.454, 6.873, 3.956]], "Zr": [[6.193, 3.788, 1.865], [3.847, 3.603, 4.305], [2.826, 7.421, 9.624], [0.249, 5.779, 0.634], [7.252, 1.647, 10.153], [0.194, 3.26, 5.952], [1.489, 8.052, 5.94], [7.889, 6.537, 1.808], [2.041, 0.294, 10.132]]}}, "structure_relaxed_by_dft": {"cubic_cell_side_angstrom": 10.691, "positions_angstrom": {"Hf": [[5.064, 6.791, 4.598], [7.96, 8.389, 5.888], [4.37, 9.048, 6.989], [6.207, 1.181, 4.792], [8.291, 4.939, 9.086], [9.375, 2.76, 2.477], [3.622, 9.409, 3.289], [3.906, 5.915, 1.632], [1.908, 3.04, 1.467], [5.153, 4.159, 9.265], [9.488, 10.172, 8.595], [2.74, 5.064, 7.145]], "O": [[2.637, 4.52, 2.617], [2.33, 9.909, 6.462], [9.89, 10.312, 2.982], [5.012, 0.208, 7.071], [2.082, 3.878, 5.444], [0.087, 4.081, 1.775], [1.323, 6.905, 4.21], [3.415, 2.069, 2.698], [1.726, 10.009, 3.491], [4.908, 10.482, 4.192], [3.212, 1.742, 0.285], [0.653, 1.644, 2.37], [2.902, 1.256, 7.996], [4.002, 10.355, 1.539], [0.75, 0.103, 8.461], [9.84, 2.768, 4.423], [4.578, 2.22, 5.805], [7.641, 9.891, 4.559], [8.898, 5.981, 0.222], [5.7, 1.826, 1.168], [1.241, 3.711, 7.948], [7.038, 7.908, 0.1], [6.375, 5.937, 9.293], [3.947, 3.498, 7.736], [7.921, 6.438, 6.304], [4.509, 7.248, 0.083], [5.894, 8.161, 5.882], [0.743, 6.127, 6.847], [5.42, 2.047, 8.858], [0.788, 6.797, 9.438], [8.581, 1.849, 0.902], [0.041, 8.485, 7.497], [4.398, 7.567, 2.837], [9.143, 9.409, 10.375], [6.659, 10.437, 10.456], [0.864, 2.053, 10.216], [4.958, 5.055, 3.316], [6.131, 5.853, 1.417], [7.756, 9.325, 2.007], [9.659, 5.49, 4.513], [3.651, 5.611, 8.901], [3.527, 8.205, 5.107], [6.983, 3.718, 10.414], [6.841, 4.014, 7.833], [8.067, 4.375, 2.381], [1.061, 10.191, 0.947], [7.375, 1.818, 6.288], [4.142, 5.396, 5.677], [2.825, 7.401, 7.371], [1.74, 4.362, 10.52], [9.862, 8.059, 4.899], [5.694, 2.74, 3.639], [10.07, 4.216, 9.748], [2.931, 9.362, 9.308], [5.299, 8.251, 8.588], [10.031, 6.874, 2.352], [8.671, 1.22, 8.805], [9.186, 3.765, 7.145], [7.785, 1.243, 3.261], [7.389, 4.173, 5.211], [7.242, 6.603, 3.917], [2.142, 6.754, 0.876], [9.138, 6.57, 8.401], [8.108, 9.418, 7.469], [4.467, 4.227, 0.554], [0.765, 1.381, 6.215]], "Si": [[0.794, 3.48, 9.476], [4.444, 1.804, 7.477], [4.234, 1.26, 1.491], [10.626, 6.944, 8.042], [8.299, 10.395, 3.169], [7.677, 9.396, 0.36], [0.678, 10.689, 2.455], [7.686, 3.345, 6.609], [5.826, 7.363, 9.806], [1.693, 0.523, 7.177], [8.084, 5.596, 4.964], [10.427, 6.846, 3.937]], "Zr": [[6.194, 3.768, 1.866], [3.839, 3.605, 4.283], [2.812, 7.397, 9.591], [0.254, 5.764, 0.628], [7.239, 1.64, 10.11], [0.19, 3.273, 5.943], [1.477, 8.04, 5.895], [7.862, 6.551, 1.784], [2.065, 0.274, 10.122]]}}, "run_times": ["melt and quench on the learned potential PET-MAD-S 1.6 (with VASP's single points, to correct its pressure), 6 runs (99 to 102 atoms): 6,014 to 6,868 s each on 4 vCPUs (AMD EPYC).", "r²SCAN+rVV10 relaxation in VASP, 6 runs (99 to 102 atoms): 205 to 363 s each on 16 vCPUs (AMD EPYC, Intel Xeon).", "r²SCAN response to a field in VASP, 4 runs (99 to 102 atoms): 713 to 1,386 s each on 16 vCPUs (AMD EPYC, Intel Xeon).", "r²SCAN+rVV10 force constants in VASP, 4 runs (99 to 102 atoms): 366 to 1,478 s each on 16 vCPUs (AMD EPYC).", "r²SCAN+rVV10 elastic constants in VASP, 6 runs (99 to 102 atoms): 659 to 1,169 s each on 16 vCPUs (AMD EPYC, Intel Xeon).", "HSE06 levels in VASP, 4 runs (99 to 102 atoms): 84 to 389 s each on 16 vCPUs (AMD EPYC).", "r²SCAN optical spectrum in VASP, 4 runs (99 to 102 atoms): 334 to 782 s each on 16 vCPUs (Intel Xeon)."]}